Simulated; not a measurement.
{"formula": "Ag2Sn3Te4", "space_group": "C2/m", "property": "lattice thermal conductivity", "of": {"temperature_K": 300}, "method": {"name": "the phonons' Boltzmann equation with three-phonon, four-phonon and isotope scattering, and wave-like tunnelling between branches, on forces from r²SCAN+rVV10", "program": "The DFT code, phono3py 4.13 and FourPhonon 1.3, with our own scripts for the force constants", "known_error": "In our tests near 300 K, some in PBEsol, crystals that were too anharmonic for this method or had imaginary modes came out at 0.3 to 4 times the measured value."}, "notes": ["The crystal is taken as perfectly ordered, and any mixing of its elements on one kind of site, as in a solid solution, would usually lower the conductivity, and greatly if their masses differ widely.", "An element's sites are numbered in the order in which the structure lists them.", "Wavevectors q are in the reciprocal axes of the conventional cell.", "The values leave out spin–orbit coupling.", "The remaining notes are on the crystal's structure and ground state.", "r²SCAN+rVV10 puts Cu's and Ag's filled d levels too high, so such a compound's gap is typically 0.6 to 1.1 eV too narrow, and can close."], "caution": "Some of these results are doubtful; see the notes after them.", "structure": {"cell": {"a": 14.663, "b": 4.528, "c": 9.91, "beta": 127.74}, "sites": [["Ag", "4i", 0.3107, 0, 0.6074], ["Sn", "2a", 0, 0, 0], ["Sn", "4i", 0.3753, 0, 0.2546], ["Te", "4i", 0.0629, 0, 0.3665], ["Te", "4i", 0.3181, 0, 0.9083]], "relaxed_in": "r²SCAN+rVV10", "starting_structure": "a calculated one from the Alexandria database"}, "values": {"conductivity_W_per_m_K": null}, "ground_state": {"method": "r²SCAN+rVV10", "program": "dft", "energy_above_hull_meV_per_atom": 41, "magnetic_order": "none"}, "notes_on_the_results": {"notes": ["The conductivity isn't settled, since at 300 K the calculated widths of its phonons are on average 13.9% of their frequencies, and we trust this perturbation theory only up to 8%. The fitted force constants give no imaginary phonon.", "The solution itself came to 0.50 W/(m K), as a mean over directions. That and the figures below may be far off, and count as no values. In our tests, crystals that were too anharmonic mostly came out at 0.4 to 0.9 times their measured conductivities, but CuI at 4 times. The force constants were fitted to the forces in 158 randomly displaced supercells, without the long-range forces of Born charges, for which the crystal's gap in r²SCAN+rVV10 is too narrow.", "By direction, the solution came to 0.53 W/(m K) along a, 0.59 along b and 0.36 along c, and its principal values are 0.34, 0.56 and 0.59. The lowest lies 17° from c.", "The heat capacity is 1.41 MJ/(m³ K). In displacements as large as classical thermal motion's, the cubic forces are 30% of the harmonic ones. The strongest bonds set that figure, which says little of a loosely held atom. Over all the modes, most of which carry little heat, the phonons' widths are on average 13.9% of their frequencies. Four-phonon collisions make 21% of the scattering of those that carry the heat.", "Half of the heat is carried by phonons below 24 cm⁻¹, and nine tenths below 76, in a spectrum that reaches 142. Half is carried by free paths of over 3.1 nm, in modes that hold 1.3% of the heat capacity. Half is carried by phonons that are faster than 1.3 km/s, and half by those that live longer than 2.3 ps. These medians follow whichever modes still carry the heat, so more scattering can raise them.", "By frequency, in steps of 10 cm⁻¹ from zero, the shares of the heat are 9, 31, 20, 9, 9, 6, 4, 3, 3 and 3%, with 3% above 100. By branch, counted from the lowest at each wavevector, the first 6 carry 23, 21, 21, 5, 3 and 4%, and the other 21 together 23%.", "These are the 8 modes with the largest shares of the heat on this mesh of 1,050 wavevectors, each with its number of equivalent wavevectors, its frequency, speed and lifetime, and their joint share: branch 3 at q = (1/5, 0, −1/7), ×2, 14 cm⁻¹, 2.6 km/s, 26 ps, 3.9%; branch 3 at q = (0, 0, 1/7), ×2, 16 cm⁻¹, 2.4 km/s, 23 ps, 3.1%; branch 1 at q = (1/5, 1/15, −1/7), ×4, 8 cm⁻¹, 2.1 km/s, 14 ps, 2.5%; branch 3 at q = (1/5, 0, 0), ×2, 19 cm⁻¹, 3.2 km/s, 8.5 ps, 2.0%; branch 1 at q = (0, 1/15, 0), ×2, 5 cm⁻¹, 1.0 km/s, 77 ps, 1.7%; branch 3 at q = (1/5, 1/15, −1/7), ×4, 23 cm⁻¹, 3.2 km/s, 4.3 ps, 1.7%; branch 3 at q = (0, 1/15, 0), ×2, 15 cm⁻¹, 3.0 km/s, 8.1 ps, 1.5%; branch 3 at q = (0, 1/15, 1/7), ×4, 22 cm⁻¹, 3.0 km/s, 4.0 ps, 1.4%. The modes nearest Γ also stand for the longer waves that the mesh misses, so their shares, and those of the lowest frequencies, depend on the mesh. The four-phonon rates are sampled at random, so the lifetime and share of a mode that is scattered mostly that way can be far off.", "It would be 14% higher without four-phonon scattering, the same with one isotope of each element, and the same by relaxation times. Tunnelling between modes gives 51% of it, or 0.25 W/(m K), which is left out of the shares of the heat above. Our own correction for the longest sound waves, which phono3py's mesh samples poorly, gives 6% of the conductivity. In grains of 100 nm, whose walls scatter every phonon, it is 0.47 W/(m K), or 94% as much. That includes 0.25 W/(m K) of tunnelling, which was calculated again with the walls' scattering added to the modes' widths. Of the heat in those grains, tunnelling aside, half is carried below 27 cm⁻¹ and nine tenths below 79, and the lowest three branches carry 61%. With tunnelling, the conductivity within such a grain is 0.50 W/(m K) along a, 0.57 along b and 0.33 along c. Tunnelling isn't calculated again for the mean values without four-phonon scattering and with one isotope of each element, but is held at 0.25 W/(m K).", "By the fitted force constants, the lowest optical mode at Γ is 31 cm⁻¹, moving the atoms mostly along b, with 66% of its kinetic energy on Sn (58% on Sn2) and 32% on Te (18% on Te1 and 14% on Te2); and the lowest mode of the waves that double the cell, at q = (0, 0, 1/2), is 19 cm⁻¹, moving the atoms mostly along b, with 74% of its kinetic energy on Sn (53% on Sn2 and 21% on Sn1) and 23% on Te (16% on Te2). Under 40 cm⁻¹ the fit can be off by tens of cm⁻¹, and can hide a weak instability. A mode can be low because its atoms are heavy, so these shares needn't show which atom is held most loosely.", "At 300 K its phonons are strongly damped. Heat then also shifts their frequencies, which is left out, and can change the value by a third or more.", "A separate calculation of its harmonic spectrum, by frozen waves, found no imaginary mode at its own wavevectors."]}, "run_times": {"this_property": ["Drawing of randomly displaced supercells: 1 s on 4 vCPUs (AMD EPYC).", "r²SCAN+rVV10 single point, 162 runs: from 9 s (27 atoms, 24 k-points) to 2.5 min (45 atoms, 48 k-points) on 16 vCPUs, summing to 1.8 h.", "phono3py and FourPhonon, phonon Boltzmann transport with three-phonon scattering and randomly sampled four-phonon processes, after a fit of force constants to given forces (9 atoms, 1,050 three-phonon q-points): 5.5 min on 16 vCPUs (AMD EPYC).", "Together these used 30 vCPU-hours."]}}